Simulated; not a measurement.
{"formula": "RbCu2MnCl8", "space_group": "P-1", "property": "orbital make-up of the electronic states", "method": {"name": "r²SCAN+U+rVV10 (U = 3 eV on Cu and 1.7 eV on Mn), with Löwdin's projections of the states", "program": "our DFT code", "known_error": "In our tests on eleven compounds of Cr to Ni, VASP's U, which acts on other orbitals than our DFT code's, gave the d states 1 to 9 points more of the valence edge, in one made the lowest empty state another band's, and moved the d states' centre up by up to 0.4 eV and the anion's p down by up to 0.6 in the five where those were compared, while another choice of orbitals often changes a share by 10 to 60% of itself."}, "notes": ["Our DFT code projects the states on free atoms' orbitals, made orthogonal by Löwdin's method, and our own script averages over energy, so counts and shares are approximate.", "A shell's centre is the mean energy of the middle 80% of its filled states, over all its element's atoms, and its marks are the means around their 10% and 90% points. Its count includes its share of the bonds, so a formally empty shell has one too.", "Energies are from the valence-band top, and states are counted down to −12 eV, or −17 for Rb 4p and Cl 3p. A shell may have gaps between its marks, so its centre is a mean and needn't be a level. Weight in a distant band can pull a mark far out, and the centre too.", "The U lowers the filled states of the shell that it acts on and raises the empty ones, so these figures depend on its size.", "The shares of the highest filled and the lowest empty state are means over any states that are degenerate with them. Those within 0.3 eV can differ, since a flatter band nearby can outweigh that state.", "The rest of the states lies in shells that aren't named, such as most elements' outer s, or in no orbital, as between the atoms. Most metals' empty p shells aren't projected on, so their neighbours' counts and shares take in part of that weight.", "These states are calculated without spin–orbit coupling, which would split Rb 4p.", "The remaining notes are on the crystal's structure and ground state.", "In our tests on five chlorides and bromides, the gap in r²SCAN with a U was up to 1.5 eV too narrow.", "r²SCAN+U+rVV10 can choose the wrong magnetic order, or give one to a crystal that really has none.", "Where Cu is beyond divalent, the gap and the moments can be false: r²SCAN with a U gave both to LaCuO₃, whose films are paramagnetic metals (Wang et al., arXiv:2504.07369, 2025)."], "caution": "The crystal's structure or ground state is in some doubt; see the notes after the results.", "values": {"filled_shells": {"Rb 4p": {"electrons_per_atom": 6.0, "centre_eV": -9.23, "lower_mark_eV": -9.3, "upper_mark_eV": -9.2}, "Cu 3d": {"electrons_per_atom": 9.3, "centre_eV": -3.89, "lower_mark_eV": -5.5, "upper_mark_eV": -1.9}, "Mn 3d": {"electrons_per_atom": 5.1, "centre_eV": -3.98, "lower_mark_eV": -5.2, "upper_mark_eV": -1.7}, "Cl 3p": {"electrons_per_atom": 5.5, "centre_eV": -2.42, "lower_mark_eV": -4.7, "upper_mark_eV": -0.8}}, "shares_within_0.3_eV_of_the_valence_band_top_percent": {"Cl 3p": 75, "Mn 3d": 19, "Cu 3d": 5, "the rest": 2}, "shares_within_0.3_eV_of_the_conduction_band_bottom_percent": {"Cl 3p": 49, "Cu 3d": 27, "Mn 3d": 21, "the rest": 3}, "shares_of_the_highest_filled_state_percent": {"Cl 3p": 77, "Mn 3d": 18, "Cu 3d": 4, "the rest": 1}, "shares_of_the_lowest_empty_state_percent": {"Cl 3p": 54, "Mn 3d": 34, "Cu 3d": 10, "the rest": 3}}, "structure": {"cell": {"a": 5.83, "b": 6.333, "c": 8.513, "alpha": 73.73, "beta": 76.91, "gamma": 85.37}, "sites": [["Rb", "1a", 0, 0, 0], ["Cu", "2i", 0.5392, 0.5005, 0.7963], ["Mn", "1g", 0, 0.5, 0.5], ["Cl", "2i", 0.1351, 0.5256, 0.764], ["Cl", "2i", 0.2573, 0.7682, 0.3292], ["Cl", "2i", 0.2979, 0.2469, 0.4503], ["Cl", "2i", 0.4696, 0.2452, 0.0514]], "relaxed_in": "r²SCAN+U+rVV10 (U = 3 eV on Cu and 1.7 eV on Mn)", "starting_structure": "a calculated one from the Alexandria database"}, "ground_state": {"method": "r²SCAN+U+rVV10", "program": "our DFT code", "energy_above_hull_meV_per_atom": 58, "magnetic_order": "antiferromagnetic"}, "notes_on_the_results": {"notes": ["The highest energy at which Rb 4p holds most of the states is −9.13 eV, and the next band begins 3.10 eV above that.", "The remaining notes are on the crystal's structure and ground state.", "The crystal's relaxation moved far from the starting structure.", "The electrons with a U may settle in several states, and this is the lowest that a search found in this cell."]}, "run_times": {"this_property": ["Our DFT code, r²SCAN+U+rVV10 single point with density of states (24 atoms, 60 k-points, 350-point k-mesh for the density of states, spin-polarised): 3.8 min on 16 vCPUs (Intel Xeon)."]}}